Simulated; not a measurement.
{"formula": "MgPd2Sb", "space_group": "P4/mmm", "property": "relaxed structure and formation energy", "method": {"name": "r²SCAN", "program": "dft", "known_error": "On compounds other than oxides and halides in our tests, it missed measured formation enthalpies by 0.06 eV per atom and volumes by 1.6% on average. Its competing phases and elements may have used any of our builds. Put on one zero, their energies agreed within 0.13 meV per atom in nine of ten, but about one magnetic run in fifty ended in another state."}, "notes": ["A learned potential took the relaxation's first steps, and DFT finished it. No distortion of lower symmetry was looked for, except any that an order of spins or orbitals brings, so the crystal may be unstable against one.", "The values with spin–orbit coupling rest on a further run, with no atom moved. All the others leave it out.", "The hull is built from a list of measured and predicted phases of these elements, in the same method. Most of those were relaxed by a learned potential and then loosely by DFT, which in a few left the potential's cell as it was.", "In our tests the cohesive energies of 22 transition metals missed by 0.4 eV per atom on average, and a compound carries its elements' errors in proportion.", "The states at the Fermi level are averaged over about 0.1 eV.", "The formation energy is relative to hcp Mg, fcc Pd (ferromagnetic in r²SCAN, unlike the real metal; the moments lower that metal by about 10 meV per Pd atom) and rhombohedral Sb."], "structure": {"cell": {"a": 4.364, "c": 3.606}, "sites": [["Mg", "1a", 0, 0, 0], ["Pd", "2e", 0, 0.5, 0.5], ["Sb", "1c", 0.5, 0.5, 0]], "relaxed_in": "r²SCAN", "before_relaxation": {"source": "a calculated one from the Open Quantum Materials Database", "space_group": "P4/mmm", "cell": {"a": 4.436, "c": 3.554}, "sites": [["Mg", "1a", 0, 0, 0], ["Pd", "2e", 0, 0.5, 0.5], ["Sb", "1c", 0.5, 0.5, 0]]}}, "values": {"formation_energy_eV_per_atom": -0.564, "energy_above_hull_meV_per_atom": 59, "cohesive_energy_eV_per_atom": 3.68, "band_gap_eV": 0.0, "states_at_fermi_level_per_eV_per_atom": 0.33, "unenhanced_sommerfeld_coefficient_mJ_per_K2_per_mol_of_atoms": 0.78, "density_g_per_cm3": 8.68, "volume_Å3_per_atom": 17.17, "magnetic_order": "none", "formation_energy_with_spin_orbit_eV_per_atom": -0.556, "band_gap_with_spin_orbit_eV": 0.0, "states_at_fermi_level_with_spin_orbit_per_eV_per_atom": 0.33, "dimensions_of_bonding": 3, "is_polar": false, "nearest_neighbours_Å": {"Mg–Pd": 2.83, "Pd–Sb": 2.83}, "neighbours": {"Mg": "8 Pd at 2.83 Å and 4 Sb at 3.09 Å [cuboctahedron]", "Pd": "4 Mg at 2.83 Å, 4 Sb at 2.83 Å and 4 Pd at 3.09 Å [cuboctahedron]", "Sb": "8 Pd at 2.83 Å and 4 Mg at 3.09 Å [cuboctahedron]"}, "shortest_distances_of_other_pairs_Å": {"Mg–Mg": 3.61, "Sb–Sb": 3.61}, "lowest_mixture_of_other_formulas": [{"formula": "Mg2Pd5Sb", "space_group": "Pbam", "share_of_atoms": 0.5, "formation_energy_eV_per_atom": -0.639, "structure_is_from": "Alexandria"}, {"formula": "MgPdSb", "space_group": "F-43m", "share_of_atoms": 0.375, "formation_energy_eV_per_atom": -0.668, "structure_is_from": "the Materials Project"}, {"formula": "PdSb", "space_group": "P6_3/mmc", "share_of_atoms": 0.125, "formation_energy_eV_per_atom": -0.429, "structure_is_from": "the Materials Project"}], "energy_above_that_mixture_meV_per_atom": 59}, "notes_on_the_results": {"notes": ["Another structure of this formula, one from the Materials Project in space group Fm-3m, lies 28 meV per atom below the crystal. That structure has a formation energy of −0.593 eV per atom and 17.1 Å³ per atom, and is listed with 4 atoms in its primitive cell. On its own mesh of k-points, that structure's gap is zero in r²SCAN.", "No lower state came from starting with parallel spins."]}, "run_times": {"relaxation_and_ground_state": ["The learned potential PET-MAD, first guess at the structure, which DFT may not use (4 atoms): 16 s on 4 vCPUs (AMD EPYC).", "r²SCAN single point, 4 runs (4 atoms): from 6 s (448 k-points, spin-polarised, light settings) to 8 s (448 k-points, light settings) on 4 vCPUs (Intel Xeon), summing to 28 s.", "r²SCAN relaxation (4 atoms, 504 k-points, 5 steps): 16 s on 4 vCPUs (Intel Xeon).", "r²SCAN relaxation (4 atoms, 3,042 k-points, 5 steps): 11 s on 16 vCPUs (Intel Xeon).", "r²SCAN single point with band energies (4 atoms, 686 k-points, bands at 291 k-points): 19 s on 4 vCPUs (Intel Xeon).", "r²SCAN single point with density of states (4 atoms, 2,000 k-points): 21 s on 4 vCPUs (Intel Xeon).", "r²SCAN+SOC single point with density of states (4 atoms, 2,000 k-points): 36 s on 16 vCPUs (Intel Xeon).", "Together these used 19 vCPU-minutes."]}}